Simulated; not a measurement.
{"formula": "AgTe", "space_group": "C2/m", "property": "optical response and colour of a metal", "method": {"name": "r²SCAN+rVV10", "program": "dft", "known_error": "In our tests on 21 metals, its reflectance near 633 nm missed the measured one by 4 percentage points in the median, but by 19 to 28 in copper, TiN and AuAl₂, and in an earlier test by 38 in VN."}, "notes": ["The spectrum is that of independent particles, without local fields or spin–orbit coupling. The free electrons' damping isn't calculated, but taken as 0.1 eV. The transitions between bands are smeared by 0.1 eV, and their lifetimes, which would smooth peaks and dips, are left out.", "A reflectance is a flat surface's at normal incidence, and the colour is that of its mirror reflection in daylight. They and ε are means over polarisations. The film is free-standing and has that mean ε, and the sunlight is AM1.5G. The sphere is far smaller than the wavelength, and a value for a range is a mean over photon energy. The dip is the lowest clear local minimum from 390 to 750 nm, and its place is only rough.", "r²SCAN+rVV10 puts the filled d bands of Ag too high, so any transitions from them begin too low, in a true metal by some tenths of an eV.", "The lowest plasmon is taken as the first energy at which ε₁ rises through zero with an ε₂ under 2, or under 5 if that zero is sharp. The strongest peak of energy loss can lie far higher. Over 8 eV ε₁ often grazes zero, so the plasmon can be many eV wide, and another zero could have counted. Its energy hasn't been tested against measurement."], "structure": {"cell": {"a": 12.631, "b": 4.036, "c": 4.132, "beta": 105.54}, "sites": [["Ag", "4i", 0.1667, 0, 0.0213], ["Te", "4i", 0.3862, 0, 0.5154]], "relaxed_in": "r²SCAN+rVV10", "starting_structure": "a calculated one from the Alexandria database"}, "values": {"unscreened_plasma_energy_of_free_electrons_eV": 3.98, "least_unscreened_plasma_energy_over_polarisations_eV": 3.3, "polarisation_of_plasmon_and_onset": "in the direction in which the crystal conducts best", "lowest_plasmon_eV": 11.89, "interband_onset_eV": null, "reflectance_percent": {"450 nm": 40, "550 nm": 34, "633 nm": 30, "650 nm": 30}, "permittivity_at_633_nm": {"ε1": 5.7, "ε2": 8.1}, "dip_in_reflectance": {"wavelength_nm": 680, "reflectance_percent": 30}, "interband_ε2": {"0.5 eV": 11, "0.75 eV": 16, "1 eV": 14, "1.25 eV": 9.8, "1.5 eV": 8.6, "2 eV": 7.9, "3 eV": 9.7, "5 eV": 8.2}, "colour_CIELAB": {"L*": 65, "a*": -1, "b*": -8, "C*": 8}, "sunlight_absorbed_by_an_opaque_piece_percent": 58, "daylight_through_a_10_nm_film_percent": 44, "width_of_hyperbolic_range_eV": 0.0, "absorption_of_a_small_sphere_in_water_um2_per_um3": {"400 to 700 nm": 9.7, "700 to 1350 nm": 11}, "mean_interband_ε2_from_800_to_2500_nm": 12}, "ground_state": {"method": "r²SCAN+rVV10", "program": "dft", "energy_above_hull_meV_per_atom": 107, "magnetic_order": "none"}, "notes_on_the_results": {"notes": ["The free electrons' plasma energy is 3.98 eV (4.7 at 11° from a, 3.8 along b and 3.3 at 27° from c). The plasmon is given for light polarised in the direction in which the crystal conducts best. That polarisation's ε₁ first rises through zero at 1.46 eV, but with an ε₂ of 14 that is too damped to count as a plasmon. The lowest zero that is sharp, or has little loss, is the plasmon at 11.89 eV.", "Up to 8 eV, the mean ε₂ of the transitions between bands has local peaks of 17 at 0.8 eV and 15 at 4.0 eV. For light polarised in the direction in which the crystal conducts best, the ε₂ of the transitions between bands is already over 1 at 0.3 eV, the lowest energy that is looked at, so no onset is given. A clear window, in which it stays under 1 just above the plasmon, is looked for only where the plasmon lies under 5 eV.", "At 633 nm, by axis, ε is 3.8 + 3.6i along b, 4.9 + 15i at 32° from a and 8.4 + 5.4i at 47° from c. Depending on the polarisation, the reflectance runs from 19 to 47%, a contrast of 28 points.", "Between 0.5 and 5 eV, a small sphere of it in water absorbs with its most prominent peak at 1.64 eV, where its cross-section for each volume is 14 μm² per μm³ and ε is −1.1 + 5.8i for the polarisation that absorbs most. By 5 eV that cross-section has risen further, to 59. The sphere's plasmon needs ε₁ near −3.5 and a small ε₂.", "From 2.46 eV to 4.32 eV, ε₁ is negative for one polarisation and positive for another, and that is the widest of several such stretches. But to count as hyperbolic it has to be larger in size than ε₂ in both, and no such range is 0.05 eV wide. Within that stretch it comes nearest at 3.20 eV, where ε is −5.2 + 11i at 3° from a and 16 + 8.7i nearly perpendicular to the ab plane.", "The remaining notes are on the crystal's structure and ground state.", "Another structure of this formula, a measured one (COD 9003495) in space group Pnma, lies 98 meV per atom below the crystal."]}, "run_times": {"this_property": ["r²SCAN+rVV10 single point with independent-particle optics (4 atoms, 576 k-points, 65 bands, k·p interpolation between the k-points): 1.7 min on 4 vCPUs (Intel Xeon)."]}}